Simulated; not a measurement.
{"formula": "BiBrCl4", "space_group": "C2/c", "property": "one free layer's structure and bands, and the energy to peel it off the crystal", "method": {"name": "r²SCAN+rVV10, with HSE06 for the gap that is marked so", "program": "dft", "known_error": "In our tests its exfoliation energies lay within the wide scatter of measurements for three crystals and 35% under the one measurement for a fourth, the gaps of 11 monolayers were on average a fifth narrower than tunnelling spectra give on a substrate (which itself narrows them), and the ionisation energies of three dichalcogenides were within 0.15 eV of the usual values on a substrate, so that with the narrow gaps their affinities came out 0.4 to 0.6 eV too large, while wide-gap BN's ionisation energy was 1.5 eV too small. Those tests were all without HSE06."}, "notes": ["Here k is in the reciprocal vectors of the layer's cell.", "The layer's other figures leave out spin–orbit coupling.", "The shortest contact between the crystal's layers is Cl–Cl.", "The layer was relaxed with about 14 Å of vacuum between its images, keeping its symmetry, and wasn't tested for distortions or unstable vibrations. Its cell is converged to about 0.3% by its stress, with any steps made between relaxations in fixed cells.", "The space group and the ground state are the bulk crystal's, as are the sizes of the errors in the later notes, though their warnings about the method hold for the layer too.", "The remaining notes are on the crystal's structure and ground state.", "The gap of a halide in r²SCAN+rVV10 is typically 25 to 35% too narrow, by our tests.", "With spin–orbit coupling a gap in r²SCAN+rVV10 is usually too narrow, so it needn't be nearer the real one than the gap without."], "caution": "Some of these results are doubtful; see the notes after them.", "values": {"exfoliation_energy_meV_per_Å2": 7.3, "exfoliation_energy_meV_per_atom": 24, "exfoliation_energy_from_a_better_stacking_meV_per_Å2": 10.2, "layer_band_gap_eV": 2.76, "layer_gap_is_direct": true, "layer_valence_top_at": "k = (0.5, 0)", "layer_conduction_bottom_at": "k = (0.5, 0)", "layer_band_gap_hse06_eV": 3.61, "layer_band_gap_with_spin_orbit_eV": 2.27, "layer_ionisation_energy_eV": 7.57, "layer_electron_affinity_eV": 4.81, "layer_magnetic_order": "none", "layer_thickness_between_outermost_nuclei_Å": 6.31, "layer_strain_when_freed_percent": {"least": 0.3, "greatest": 0.8}, "layer_spacing_in_the_crystal_Å": 9.69, "shortest_contact_between_layers_Å": 3.5}, "structure": {"free_layer": {"layer_group_in_its_standard_setting": "p112/a", "cell": {"a": 6.007, "b": 6.68, "gamma": 92.84}, "columns": ["element", "x", "y", "height_Å"], "atoms": [["Bi", 0.0, 0.25, -1.191], ["Bi", 0.0, 0.75, 1.191], ["Br", 0.5, 0.25, -3.156], ["Br", 0.5, 0.75, 3.156], ["Cl", 0.1897, 0.0065, -3.133], ["Cl", 0.8103, 0.4935, -3.133], ["Cl", 0.2549, 0.5952, -0.69], ["Cl", 0.7451, 0.9048, -0.69], ["Cl", 0.2549, 0.0952, 0.69], ["Cl", 0.7451, 0.4048, 0.69], ["Cl", 0.1897, 0.5065, 3.133], ["Cl", 0.8103, 0.9935, 3.133]], "relaxed_in": "r²SCAN+rVV10"}, "bulk_crystal": {"cell": {"a": 5.958, "b": 19.377, "c": 6.662, "beta": 92.75}, "sites": [["Bi", "4e", 0, 0.0615, 0.25], ["Br", "4e", 0, 0.6639, 0.25], ["Cl", "8f", 0.2564, 0.036, 0.5958], ["Cl", "8f", 0.1887, 0.1616, 0.0045]], "relaxed_in": "r²SCAN+rVV10", "starting_structure": "a calculated one from the Alexandria database"}}, "ground_state": {"method": "r²SCAN+rVV10", "program": "dft", "energy_above_hull_meV_per_atom": 56, "magnetic_order": "none"}, "notes_on_the_results": {"notes": ["By an estimate from runs of rigid layers, the crystal would gain 2.9 meV/Å² by sliding its layers to another stacking.", "Where the edges lie is less sure than the gap, since other valleys may come close.", "In HSE06, by the DFT code, at the same positions and without spin–orbit coupling, the layer's gap is 3.61 eV, direct or nearly so. The crystal's gap in HSE06 is 3.54 eV.", "In the DFT code's r²SCAN+rVV10, the layer's gap is 2.27 eV with spin–orbit coupling and 2.76 eV without.", "The remaining notes are on the crystal's structure and ground state.", "The crystal's relaxation moved far from the starting structure."]}, "run_times": {"this_property": ["r²SCAN+rVV10 single point, 8 runs (12 atoms): from 10 s (48 k-points) to 17 s (16 k-points, cell with vacuum) on 4 vCPUs, summing to 1.7 min.", "r²SCAN+rVV10 single point, 35 runs (12 atoms, 48 k-points): 3 to 14 s each on 16 vCPUs, summing to 3.6 min.", "r²SCAN+rVV10 relaxation in a fixed cell, 5 runs (12 atoms, 16 k-points, cell with vacuum): from 5 s to 17 s (both of those: 5 steps) on 16 vCPUs, summing to 47 s.", "r²SCAN+rVV10 single point with band energies, 4 runs (12 atoms, cell with vacuum): from 7 s (16 k-points, bands at 30 k-points) to 19 s (12 k-points, bands at 30 k-points) on 16 vCPUs, summing to 51 s.", "HSE06 single point with band energies (12 atoms, 12 k-points, bands at 4 k-points, cell with vacuum): 17 s on 32 vCPUs (Intel Xeon).", "HSE06 single point with band energies (12 atoms, 36 k-points, bands at 4 k-points): 28 s on 16 vCPUs (Intel Xeon).", "r²SCAN+rVV10+SOC single point with band energies, 2 runs (12 atoms, 12 k-points, cell with vacuum): 10 s (bands at 12 k-points) and 17 s (with a search for the band edges over many further k-points) on 16 vCPUs.", "Together these used 1.9 vCPU-hours."]}}